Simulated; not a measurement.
{"formula": "TiNi4Cu3", "space_group": "I4/mmm", "property": "relaxed structure and formation energy", "method": {"name": "r²SCAN", "program": "dft", "known_error": "On alloys and other crystals with few anions or none in our tests, it missed measured formation enthalpies by 0.05 eV per atom and volumes by 1.5% on average. Its competing phases and elements may have used any of our builds. Put on one zero, their energies agreed within 0.13 meV per atom in nine of ten, but about one magnetic run in fifty ended in another state."}, "notes": ["A learned potential took the relaxation's first steps, and DFT finished it. No distortion of lower symmetry was looked for, except any that an order of spins or orbitals brings, so the crystal may be unstable against one.", "The hull is built from a list of measured and predicted phases of these elements, in the same method. Most of those were relaxed by a learned potential and then loosely by DFT, which in a few left the potential's cell as it was.", "In our tests the cohesive energies of 22 transition metals missed by 0.4 eV per atom on average, and a compound carries its elements' errors in proportion.", "The states at the Fermi level are averaged over about 0.1 eV.", "A label such as Cu1 counts that element's sites, in the structure's order.", "The formation energy is relative to ω-Ti (lower in r²SCAN than its usual form), ferromagnetic fcc Ni and fcc Cu.", "Our list of phases has no other structure of this formula, so none was compared."], "structure": {"cell": {"a": 3.655, "c": 13.567}, "sites": [["Ti", "2a", 0, 0, 0], ["Ni", "8g", 0, 0.5, 0.1256], ["Cu", "2b", 0, 0, 0.5], ["Cu", "4e", 0, 0, 0.2518]], "relaxed_in": "r²SCAN", "before_relaxation": {"source": "a calculated one from the Alexandria database", "space_group": "I4/mmm", "cell": {"a": 3.675, "c": 13.927}, "sites": [["Ti", "2a", 0, 0, 0], ["Ni", "8g", 0, 0.5, 0.1249], ["Cu", "2b", 0, 0, 0.5], ["Cu", "4e", 0, 0, 0.2519]]}}, "values": {"formation_energy_eV_per_atom": -0.14, "energy_above_hull_meV_per_atom": 93, "cohesive_energy_eV_per_atom": 4.51, "band_gap_eV": 0.0, "states_at_fermi_level_per_eV_per_atom": 0.63, "unenhanced_sommerfeld_coefficient_mJ_per_K2_per_mol_of_atoms": 1.48, "density_g_per_cm3": 8.67, "volume_Å3_per_atom": 11.33, "magnetic_order": "none", "dimensions_of_bonding": 3, "is_polar": false, "nearest_neighbours_Å": {"Ni–Cu": 2.47, "Ti–Ni": 2.5}, "neighbours": {"Ti": "8 Ni at 2.50 Å and 4 Cu at 2.58 Å [cuboctahedron]", "Ni": "6 Cu (2 at 2.47 and 4 at 2.50 Å), 2 Ti at 2.50 Å and 4 Ni at 2.58 Å [cuboctahedron]", "Cu1": "8 Ni at 2.50 Å and 4 Ti at 2.58 Å [cuboctahedron]", "Cu2": "8 Ni (4 at 2.47 and 4 at 2.50 Å) and 4 Cu at 2.59 Å [cuboctahedron]"}, "shortest_distances_of_other_pairs_Å": {"Ti–Ti": 3.66}, "lowest_mixture_of_other_formulas": [{"formula": "TiNi3", "space_group": "P6_3/mmc", "share_of_atoms": 0.5, "formation_energy_eV_per_atom": -0.465, "structure_is_from": "the Materials Project"}, {"formula": "Cu", "share_of_atoms": 0.375}, {"formula": "Ni", "share_of_atoms": 0.125}], "energy_above_that_mixture_meV_per_atom": 93}, "notes_on_the_results": {"notes": ["No lower state came from starting with parallel or opposed spins."]}, "run_times": {"relaxation_and_ground_state": ["The learned potential PET-OMat, first guess at the structure, which DFT may not use (8 atoms): 7 s on 4 vCPUs (AMD EPYC).", "r²SCAN single point, 11 runs: from 9 s (8 atoms, 400 k-points, light settings) to 39 s (16 atoms, 196 k-points, spin-polarised, light settings) on 4 vCPUs (Intel Xeon), summing to 3.5 min.", "r²SCAN single point (16 atoms, 200 k-points, spin-polarised, light settings): 8 s on 16 vCPUs (AMD EPYC).", "r²SCAN relaxation (8 atoms, 400 k-points, 6 steps): 17 s on 4 vCPUs (Intel Xeon).", "r²SCAN single point with band energies (8 atoms, 512 k-points, bands at 223 k-points): 22 s on 4 vCPUs (Intel Xeon).", "Together these used 19 vCPU-minutes."]}}